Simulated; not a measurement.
{"formula": "BaSm2PtO5", "space_group": "P4/mbm", "property": "point defect", "of": {"defect": "Sm vacancy"}, "method": {"name": "r²SCAN supercell at one k-point, searched from several starting structures in PBEsol, corrected for its size, and set against HSE06's band edges", "program": "VASP 6.6.1, with our DFT code for the band edges and the permittivity, and pydefect 0.10.1 for the correction"}, "notes": ["Charges from +1 to −3 were calculated, in a supercell of 72 atoms whose images lie 11.1 Å apart. There, at one mean-value k-point, away from Γ, VASP relaxed 32 defect structures with PBEsol, and then, with r²SCAN, the best at each charge that the defect held. A relaxation stops, often at its first step in the second functional, once it is predicted to gain under 4 meV more in the first or 8 meV in the second, and that gain is counted. One that runs out of steps may have up to 50 meV left. The size correction (after Kumagai and Oba) uses a static permittivity of 23 to 24 by axis.", "At a charge of −1 or above, the vacancy's holes can bond the anions around it in many ways. So further starting structures brought those anions together, or moved one towards the empty site. The most promising new structures, if any, were also relaxed in r²SCAN, and count where it finds them clearly lower. A still lower one isn't ruled out. This method has missed carriers that trap themselves on low-spin Co in its oxides, so it may miss one on Pt here, and a level near a band edge may in truth be deeper.", "The remaining notes are on the crystal's structure and ground state.", "Sm is calculated as trivalent, with its 4f electrons held in the core, so their moment and levels are left out. Its PAW file is pslibrary's, regenerated with an added f projector that was set by agreement with VASP.", "Sm's empty 4f level may really lie below the conduction band, and narrow the gap.", "The gap in r²SCAN is usually too narrow, unless a real 4f level lies inside it.", "With spin–orbit coupling a gap in r²SCAN is usually too narrow, so it needn't be nearer the real one than the gap without.", "The ground state's values with spin–orbit coupling are our DFT code's without it, plus the changes that VASP finds in r²SCAN, since our DFT code can't add it with our PAW files that hold 4f electrons in the core."], "caution": "Some of these results are doubtful; see the notes after them.", "structure": {"cell": {"a": 6.683, "c": 5.915}, "sites": [["Ba", "2a", 0, 0, 0], ["Sm", "4h", 0.1734, 0.6734, 0.5], ["Pt", "2d", 0, 0.5, 0], ["O", "2b", 0, 0, 0.5], ["O", "8k", 0.3603, 0.8603, 0.256]], "relaxed_in": "r²SCAN", "starting_structure": "a measured one from the Crystallography Open Database"}, "values": {"host_band_gap_eV": 3.9, "stable_charges": [-1, -2, -3], "further_charges_may_be_stable": true, "transition_levels": [{"charges": "-1/-2", "above_valence_band_eV": null, "below_conduction_band_eV": null}, {"charges": "-2/-3", "above_valence_band_eV": 1.02, "below_conduction_band_eV": 2.88}], "formation_energy_with_fermi_level_at_valence_band_top_eV": {"-1": null, "-2": 4.28, "-3": 5.3}, "formation_energy_with_fermi_level_in_mid_gap_eV": -0.55, "growth_for_these_energies": {"favours_the_defect": "most", "chemical_potentials_from_elements_at_0_K_eV": {"Sm": -7.69}, "in_equilibrium_with": ["O₂ gas at 1000 K and 1 bar", "solid BaPtO₃ (structure by analogy)"]}, "opposite_growth": {"chemical_potentials_from_elements_at_0_K_eV": {"Sm": -6.44}, "in_equilibrium_with": ["elemental Pt", "solid Sm₂O₃ from the Materials Project", "solid BaSm₂O₄ from the Materials Project"], "adds_to_formation_energy_eV": 1.25}, "unpaired_electrons_outside_4f_shells": {"-2": 1, "-3": 0}}, "ground_state": {"method": "r²SCAN", "program": "our DFT code", "energy_above_hull_meV_per_atom": 0, "magnetic_order_without_4f_moments": "none"}, "notes_on_the_results": {"notes": ["Aligned by the mean electrostatic potential, HSE06's valence-band top lies 0.82 eV below r²SCAN's, and its conduction-band bottom 0.17 eV above r²SCAN's, whose gap is 2.91 eV with the supercell's settings. These values leave out spin–orbit coupling, which narrows the ground state's gap by 0.14 eV. The 4f electrons of Sm are held in the core, so any band edge, level or trapping that they would bring is left out. Unless it is said below, a deep level stays put while those edges move, so its depth changes by that edge's shift.", "The level (−1/−2) isn't given: a further hole may well be held like the one before it, but this method can't show how deeply.", "At a charge of −3, its 8 nearest O (at first 2.28 to 2.55 Å away) move about 0.2 Å outwards. At a charge of −2, with one unpaired electron and 53% of the atoms' spin on four Pt, its 8 nearest O (at first 2.28 to 2.55 Å away) move about 0.2 Å outwards. At a charge of +1, one O atom nearby moves 2.1 Å, and then has 1 O at 1.45 Å.", "The following capture's numbers are only for information, and aren't settled, since its level may in truth be shallow. At a charge of −2 the defect can capture an electron from the conduction-band bottom, which frees 2.88 eV. The atoms then move, by 0.9 amu^½ Å in mass-weighted distance, and give 0.34 eV to phonons, so the emission peaks at 2.54 eV. Of that relaxation, 0.25 eV is the correction for the cell's size, mostly for the ions' polarisation beyond it. The motion and its forces are only those within the cell. By the forces that set off that motion, the phonons' mean energy is 67 meV, and so the Huang–Rhys factor is 5.1. That makes the band 0.36 eV wide at half its height in the cold, and 0.38 eV at 300 K. The two states' parabolas cross 4.7 eV up, which is the classical barrier to capture without light. Any error in HSE06's gap passes into these energies.", "These further numbers aren't settled. By r²SCAN's own states, at +1, 0, −1, −2 and −3, (−1/−2) lies 0.71 eV inside the valence band, (+1/−2) lies 0.19 eV above the valence-band top and the metastable (0/−1) lies 0.70 eV above the valence-band top.", "The energy at a charge of +1 turns on whether one of its orbitals shifts with a band edge from r²SCAN to HSE06, so neither that nor its levels are settled. Whether a charge more positive than −1 is stable isn't known, since that turns on an energy that this method can't give.", "These numbers aren't settled, and are only for information. With the Fermi level at the valence-band top, the formation energy came out at 3.72 eV at a charge of +1 and 4.07 eV or less at −1. A bound isn't a run's energy, but that of the next charge with a weakly bound carrier added.", "O₂ is taken as no richer than at 1000 K and 1 bar, and all else is at 0 K. With the Fermi level less than 2.13 eV below the conduction-band bottom its energy is below zero, so it would form until it had pushed the Fermi level back.", "The depth of the level (−2/−3) is nearly all the valence-band top's move to HSE06's and the size correction, so it may in truth be shallow. Only the nearest neighbours are listed, so longer bonds may be left out. In such a compound of Pt, HSE06's gap may be too wide as well as too narrow, and the levels' depths err with it. The edges' error also passes into the formation energies of charged states, and of those with a shallow or localised carrier.", "The remaining notes are on the crystal's structure and ground state.", "The ground state's band edges weren't searched for again with spin–orbit coupling, so its gap with that may be too wide."], "on_the_method": {"known_error": "This sort of defect wasn't checked systematically, but donors' levels deeper than 0.1 eV were 0.4 eV from measured ones on average, and anion vacancies' 0.6 eV; formation energies were 0.5 eV off for Schottky and Frenkel pairs, nearly all in halides, and a like calculation of neutral oxygen vacancies was 0.8 eV off."}}, "run_times": {"this_property": ["Our DFT code, r²SCAN single point (18 atoms, 36 k-points): 8 s on 4 vCPUs (AMD EPYC).", "Our DFT code, HSE06 single point with band energies (18 atoms, 36 k-points, bands at 3 k-points): 2.1 min on 16 vCPUs (AMD EPYC).", "Our DFT code, r²SCAN single point with band energies (18 atoms, 5×5×5 k-mesh, bands at 4 k-points): 15 s on 4 vCPUs (AMD EPYC).", "Our DFT code, r²SCAN DFPT Γ-point phonons, permittivity and Born charges with their ground state (18 atoms, 36 k-points, 128-point k-mesh for the field's response in a reduced basis): 4.1 min on 16 vCPUs (AMD EPYC).", "pydefect, finite-size charge corrections, 43 runs: 2 to 4 s each on 4 vCPUs, summing to 91 s.", "Its runs, timed or not, include those on the perfect crystal, and any on an element, but not those behind its hull of competing phases."]}}